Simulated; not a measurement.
{"formula": "InAlP2", "space_group": "I-42d", "property": "Seebeck coefficient against doping and temperature", "of": {"carriers": "electrons"}, "method": {"name": "Boltzmann equation at a constant relaxation time, on r²SCAN's bands with spin–orbit coupling", "program": "The DFT code and BoltzTraP2 26.3.1"}, "notes": ["BoltzTraP2 interpolated the bands from 253 k-points that symmetry leaves distinct, and misses further points near the edges by about 1 meV.", "Each mass is that of one parabolic band with as many electrons and the same conductivity or Seebeck coefficient.", "The values without an axis are for grains of all orientations side by side.", "While one sign of carrier conducts, the coefficient depends on how the relaxation time changes with energy, and not on its length. The second set of values has scattering in proportion to the density of states, which in doped crystals missed measurements by more, nearly always falling short, and sometimes had the wrong sign.", "Doping only moves the Fermi level in the static crystal's bands, which is crude at 10²¹ per cm³. Phonon drag and polarons are left out, and whether the crystal can be so doped or so heated isn't calculated.", "The remaining notes are on the crystal's structure and ground state.", "The gap in r²SCAN is typically 20 to 30% too narrow, by our tests."], "caution": "Some of these results are doubtful; see the notes after them.", "values": {"net_doping_per_cm3": [1e+18, 1e+19, 1e+20, 1e+21], "seebeck_coefficient_microvolt_per_K": {"300 K": [-398, -212, -106, -38], "600 K": [-540, -348, -189, -84], "900 K": [-632, -436, -256, -126]}, "seebeck_coefficient_with_scattering_by_density_of_states_microvolt_per_K": {"300 K": [-333, -148, -18, -7], "600 K": [-431, -237, -80, -25], "900 K": [-505, -310, -136, -46]}, "seebeck_coefficient_by_axis_microvolt_per_K": {"a": {"300 K": [-394, -207, -94, -43], "600 K": [-527, -334, -178, -90], "900 K": [-624, -428, -251, -131]}, "c": {"300 K": [-435, -257, -157, -24], "600 K": [-605, -410, -226, -68], "900 K": [-665, -468, -273, -109]}}, "conductivity_over_relaxation_time_1e18_per_ohm_m_s": {"300 K": [0.075, 0.74, 6.5, 52], "600 K": [0.067, 0.66, 6.2, 52], "900 K": [0.061, 0.61, 5.8, 51]}, "conductivity_over_relaxation_time_by_axis_1e18_per_ohm_m_s": {"a": {"300 K": [0.1, 0.98, 7.9, 57], "600 K": [0.083, 0.82, 7.2, 58], "900 K": [0.072, 0.71, 6.7, 58]}, "c": {"300 K": [0.023, 0.24, 3.8, 42], "600 K": [0.034, 0.35, 4.2, 40], "900 K": [0.039, 0.4, 4.2, 38]}}, "fermi_level_above_the_conduction_band_bottom_eV": {"300 K": [-0.05, 0.02, 0.13, 0.37], "600 K": [-0.17, -0.05, 0.1, 0.36], "900 K": [-0.33, -0.15, 0.05, 0.33]}, "conductivity_mass_in_electron_masses": {"300 K": [0.38, 0.38, 0.43, 0.54], "600 K": [0.42, 0.43, 0.45, 0.55], "900 K": [0.46, 0.47, 0.48, 0.55]}, "seebeck_mass_in_electron_masses": {"300 K": [0.48, 0.49, 0.83, 1.3], "600 K": [0.72, 0.74, 0.94, 1.5], "900 K": [0.98, 0.99, 1.1, 1.6]}, "highest_power_factor_over_relaxation_time_1e10_W_per_m_K2_s": {"300 K": 9.1, "600 K": 37, "900 K": 81}, "doping_at_that_power_factor_per_cm3": {"300 K": 3e+20, "600 K": 1e+21, "900 K": 1e+21}, "seebeck_coefficient_at_that_power_factor_microvolt_per_K": {"300 K": -76, "600 K": -84, "900 K": -126}, "with_a_coefficient_of_at_least_100_microvolt_per_K": {"highest_power_factor_over_relaxation_time_1e10_W_per_m_K2_s": {"300 K": 7.9, "600 K": 32}, "doping_at_that_power_factor_per_cm3": {"300 K": 1e+20, "600 K": 6e+20}, "seebeck_coefficient_at_that_power_factor_microvolt_per_K": {"300 K": -101, "600 K": -100}}, "gap_of_these_bands_eV": 1.98}, "structure": {"cell": {"a": 5.691, "c": 11.327}, "sites": [["In", "4a", 0, 0, 0], ["Al", "4b", 0, 0, 0.5], ["P", "8d", 0.2773, 0.25, 0.125]], "relaxed_in": "r²SCAN", "starting_structure": "a calculated one from the Alexandria database"}, "ground_state": {"method": "r²SCAN", "program": "dft", "energy_above_hull_meV_per_atom": 0, "magnetic_order": "none"}, "notes_on_the_results": {"notes": ["The bands have a gap of 1.98 eV, against a gap of 2.00 eV without spin–orbit coupling.", "Within 0.3 eV of their bottom, the conduction bands have minima at Γ (one valley) and at the zone-boundary point k = (0, 0, 1) (one valley, shared by 2 bands, 0.13 eV higher). Here k is in the reciprocal axes of the conventional cell. Valleys with a barrier of under 15 meV between them count as one.", "The highest power factor is sought among the dopings of 10¹⁷ to 10²¹ per cm³ that give the coefficient the carriers' own sign, and leave the Fermi level within 0.5 eV of the gap. At 600 and 900 K it is still rising at one of those limits. At 300 and 600 K its coefficient is under 100 μV/K in size, so the carriers' own conduction of heat would leave a poor thermoelectric."], "on_the_method": {"known_error": "In our only tests with gaps over 1 eV in r²SCAN, on three oxides and TiCoSb, whose gaps reach 2.2 eV, it fell short of all 14 measured coefficients, typically by a third."}}, "run_times": {"this_property": ["r²SCAN+SOC single point with band energies, 3 runs (8 atoms, 75 k-points): from 7 s (bands at 27 k-points) to 23 s (bands at 135 k-points) on 16 vCPUs (AMD EPYC), summing to 48 s.", "r²SCAN+SOC single point with band energies (8 atoms, 75 k-points, bands at 11 k-points): 13 s on 4 vCPUs (AMD EPYC).", "BoltzTraP2, band interpolation and Boltzmann transport (8 atoms, 24 bands, 253 irreducible k-points): 13 s on 4 vCPUs (AMD EPYC).", "BoltzTraP2, band interpolation and search for valleys (8 atoms, 24 bands, 253 irreducible k-points): 8 s on 4 vCPUs (AMD EPYC).", "Together these used 15 vCPU-minutes."]}}